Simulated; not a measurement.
{"formula": "CsNaAgBr3", "space_group": "P2_1/m", "property": "relaxed structure and formation energy", "method": {"name": "r²SCAN+rVV10", "program": "dft"}, "notes": ["A learned potential took the relaxation's first steps, and DFT finished it. No distortion of lower symmetry was looked for, except any that an order of spins or orbitals brings, so the crystal may be unstable against one.", "The hull is built from a list of measured and predicted phases of these elements, in the same method. Most of those were relaxed by a learned potential and then loosely by DFT, which in a few left the potential's cell as it was.", "In our tests the cohesive energies of 22 transition metals missed by 0.4 eV per atom on average, and a compound carries its elements' errors in proportion.", "A label such as Br1 counts that element's sites, in the structure's order.", "The formation energy is relative to bcc Cs, bcc Na, fcc Ag and solid Br₂.", "Our list of phases has no other structure of this formula, so none was compared.", "r²SCAN+rVV10 puts Cu's and Ag's filled d levels too high, so such a compound's gap is typically 1 to 2 eV too narrow, and can close."], "structure": {"cell": {"a": 9.264, "b": 4.419, "c": 10.129, "beta": 108.96}, "sites": [["Cs", "2e", 0.2187, 0.25, 0.2434], ["Na", "2e", 0.6618, 0.25, 0.1304], ["Ag", "2e", 0.0823, 0.25, 0.5943], ["Br", "2e", 0.1097, 0.25, 0.8638], ["Br", "2e", 0.5259, 0.25, 0.8322], ["Br", "2e", 0.7699, 0.25, 0.459]], "relaxed_in": "r²SCAN+rVV10", "before_relaxation": {"source": "a calculated one from the Alexandria database", "space_group": "P2_1/m", "cell": {"a": 9.55, "b": 4.518, "c": 10.516, "beta": 107.87}, "sites": [["Cs", "2e", 0.2102, 0.25, 0.231], ["Na", "2e", 0.654, 0.25, 0.1303], ["Ag", "2e", 0.0864, 0.25, 0.5964], ["Br", "2e", 0.1136, 0.25, 0.8579], ["Br", "2e", 0.5346, 0.25, 0.8381], ["Br", "2e", 0.781, 0.25, 0.4666]]}}, "values": {"formation_energy_eV_per_atom": -1.4, "energy_above_hull_meV_per_atom": 35, "cohesive_energy_eV_per_atom": 2.99, "band_gap_eV": 2.89, "gap_is_direct": true, "least_direct_gap_eV": 2.89, "density_g_per_cm3": 4.26, "volume_Å3_per_atom": 32.68, "magnetic_order": "none", "dimensions_of_bonding": 3, "is_polar": false, "nearest_neighbours_Å": {"Ag–Br": 2.66, "Na–Br": 2.87, "Cs–Br": 3.5}, "neighbours": {"Cs": "7 Br at 3.50 to 3.71 Å", "Na": "6 Br at 2.87 to 3.15 Å [NaBr₆ octahedron, angles 82 to 99°]", "Ag": "4 Br (1 at 2.66, 2 at 2.74 and 1 at 2.77 Å) and 2 Ag at 2.99 Å [AgBr₄ tetrahedron, angles 104 to 114°]", "Br1": "1 Ag at 2.66 Å, 2 Na at 3.05 Å and 3 Cs (2 at 3.63 and 1 at 3.64 Å)", "Br2": "3 Na (1 at 2.87 and 2 at 2.91 Å) and 2 Cs at 3.50 Å", "Br3": "3 Ag (2 at 2.74 and 1 at 2.77 Å), 1 Na at 3.15 Å and 2 Cs at 3.71 Å"}, "shortest_distances_of_other_pairs_Å": {"Na–Ag": 3.74, "Na–Na": 3.96}, "lowest_mixture_of_other_formulas": [{"formula": "CsAgBr2", "space_group": "Cmcm", "share_of_atoms": 0.667, "formation_energy_eV_per_atom": -1.254, "structure_is_from": "the Materials Project"}, {"formula": "NaBr", "space_group": "Fm-3m", "share_of_atoms": 0.333, "formation_energy_eV_per_atom": -1.8, "structure_is_from": "the Materials Project"}], "energy_above_that_mixture_meV_per_atom": 35}, "notes_on_the_results": {"notes": ["Through its 6 Br, Na shares edges with 4 Na and 2 Ag, and a corner with 1 Ag. Through its 4 Br, Ag shares edges with 2 Na and 2 Ag, and corners with 1 Na and 2 Ag (Ag–Br–Ag 107°). That count leaves out Cs.", "No moments survive from a start with parallel spins.", "The band gap is direct, at Γ."], "on_the_method": {"known_error": "On compounds with a large volume per atom in our tests, it missed measured formation enthalpies by 0.06 eV per atom and volumes by 1.7% on average. Its competing phases and elements may have used any of our builds. Put on one zero, their energies agreed within 0.13 meV per atom in nine of ten, but about one magnetic run in fifty ended in another state."}}, "run_times": {"relaxation_and_ground_state": ["The learned potential PET-MAD, first guess at the structure, which DFT may not use (12 atoms): 18 s on 4 vCPUs (Intel Xeon).", "r²SCAN+rVV10 single point (12 atoms, 30 k-points, spin-polarised): 11 s on 4 vCPUs (AMD EPYC).", "r²SCAN+rVV10 single point (12 atoms, 100 k-points): 16 s on 16 vCPUs (Intel Xeon).", "r²SCAN+rVV10 relaxation (12 atoms, 30 k-points, 6 steps): 12 s on 16 vCPUs (Intel Xeon).", "r²SCAN+rVV10 single point with band energies (12 atoms, 30 k-points, bands at 68 k-points): 13 s on 16 vCPUs (Intel Xeon).", "r²SCAN+rVV10 single point with band energies (12 atoms, 30 k-points, bands at 5 k-points): 8 s on 4 vCPUs (AMD EPYC).", "Together these used 13 vCPU-minutes."]}}